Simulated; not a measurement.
{"material": "amorphous Bi₅₅Zr₂₃Ta₂₂ oxide", "nominal_atomic_percent": {"Bi": 19.4, "O": 64.73, "Ta": 7.76, "Zr": 8.11}, "how_its_cells_were_made": "The learned potential PET-MAD-S 1.6 cooled 6 melts of about 101 atoms (starting temperature 3600 to 4500 K) at 79 to 99 K/ps, with its pressure corrected to DFT's, to 45% of their starting temperature, and then to 300 K in a few ps. VASP, in r²SCAN+rVV10 without spin, then relaxed each glass's atoms and volume at 0 K. Springs kept the hot anions from pairing. So fast a quench leaves more disorder than a real glass has, and the composition may really crystallise or unmix.", "cell": "Number 1 of 6. One cell's values scatter about the glass's.", "atoms_in_the_cell": {"Bi": 20, "O": 66, "Ta": 8, "Zr": 8}, "structure": {"method": "A learned potential's quench, last relaxed in r²SCAN+rVV10 by our DFT code.", "cubic_cell_side_angstrom": 11.459, "positions_angstrom": {"Bi": [[0.77, 9.98, 8.62], [4.45, 6.62, 1.28], [5.95, 8.75, 5.44], [3.15, 10.24, 0.84], [10.71, 1.85, 6.69], [4.28, 10.96, 8.03], [7.78, 3.2, 8.17], [9.75, 0.09, 2.76], [2.94, 7.42, 6.55], [4.59, 2.39, 2.19], [7.37, 1.34, 4.95], [9.73, 6.58, 6.64], [9.69, 3.78, 3.46], [1.53, 4.4, 7.73], [1.47, 4.39, 0.38], [8.2, 9.99, 7.82], [6.76, 6.67, 8.32], [4.56, 3.81, 9.84], [6.51, 5.04, 4.95], [8.92, 7.61, 2.98]], "O": [[4.46, 7.54, 10.41], [2.54, 9.53, 2.86], [3.75, 0.68, 5.99], [8.63, 1.66, 6.99], [10.85, 2.55, 1.88], [2.61, 8.53, 8.4], [0.9, 8.57, 10.3], [11.39, 6.1, 7.97], [8.44, 3.38, 1.75], [0.45, 0.24, 3.54], [1.46, 1.28, 0.89], [4.8, 0.24, 1.21], [1.51, 10.27, 5.74], [3.03, 6.38, 3.48], [1.52, 5.18, 5.73], [1.78, 11.31, 10.04], [5.22, 2.45, 11.29], [0.17, 1.4, 8.63], [5.17, 1.21, 8.9], [8.05, 1.5, 11.39], [7.0, 10.48, 0.29], [7.4, 8.76, 9.41], [7.36, 5.01, 6.92], [11.45, 8.17, 1.44], [0.8, 3.07, 4.14], [3.87, 9.27, 5.79], [2.92, 5.87, 8.35], [0.37, 8.26, 4.3], [8.13, 6.29, 4.45], [2.52, 3.49, 2.34], [10.6, 8.61, 6.78], [9.66, 10.06, 4.22], [9.55, 1.67, 4.2], [9.34, 9.49, 0.71], [8.7, 5.93, 1.74], [5.99, 4.65, 1.7], [11.11, 3.34, 10.71], [9.83, 3.79, 8.15], [3.69, 3.88, 4.66], [4.88, 9.01, 1.24], [4.87, 10.36, 10.17], [6.41, 4.85, 10.28], [10.51, 0.93, 11.17], [3.49, 5.14, 11.26], [7.83, 3.44, 4.6], [7.66, 0.01, 9.38], [2.96, 1.05, 3.28], [0.93, 5.73, 10.26], [2.47, 7.44, 0.8], [3.28, 3.17, 7.26], [0.68, 5.64, 2.89], [9.91, 6.82, 10.88], [7.1, 8.65, 2.87], [5.07, 7.02, 6.51], [8.82, 4.24, 10.86], [6.73, 6.99, 0.34], [7.75, 7.94, 6.82], [7.56, 0.29, 2.9], [5.98, 2.77, 6.57], [2.17, 2.9, 10.28], [5.46, 2.05, 4.13], [10.2, 9.86, 9.76], [10.62, 11.23, 6.56], [5.07, 10.54, 3.92], [8.88, 6.33, 8.59], [6.12, 10.23, 7.1]], "Ta": [[4.3, 2.51, 5.85], [9.53, 2.67, 0.32], [1.23, 1.75, 2.75], [7.37, 5.17, 0.58], [2.02, 4.71, 3.96], [10.65, 8.42, 11.25], [11.18, 9.74, 5.38], [0.87, 1.49, 10.38]], "Zr": [[5.95, 0.66, 10.68], [6.04, 8.75, 10.87], [6.23, 10.35, 2.33], [3.09, 10.73, 4.49], [2.5, 7.14, 10.01], [10.4, 5.25, 9.58], [8.9, 11.05, 10.9], [1.46, 7.61, 2.72]]}}, "density": {"method": "The volume that VASP's r²SCAN+rVV10 gave after the learned potential's quench.", "known_error": "It was 4% from the measured density (root mean square) in 45 oxide glasses and dense films.", "g_per_cm3": 8.18}, "thermal_conductivity": {"method": "Calculated by the harmonic theory of Allen and Feldman, in r²SCAN+rVV10 without spin, by our plane-wave PAW DFT code. That relaxed the cell's atoms again at its volume, to 0.003 eV/Å, and found its force constants by perturbation theory, at 500 eV and Γ. They were interpolated to 4×4×4 wavevectors, with the long-ranged forces of the Born charges. A mode's diffusivity sums its couplings to the others by the heat flux, and we gave that sum's delta function a Gaussian's standard deviation of 0.91 meV, which is four spacings of the lower half of the modes. The modes have Bose–Einstein statistics, and the structure is frozen at every temperature. Anharmonicity, the long free paths of sound waves, any electrons' heat and a film's interfaces are left out.", "known_error": "It usually reads low, and it failed its check on films. For about 55 bulk oxide glasses at room temperature, it gave a median 0.8 of the measured value, and 0.65 to 1.1 for eight in ten. About a quarter of those were measured as diffusivities, which we multiplied by our own heat capacities. For 19 oxide and nitride films the median was 0.8 too, but that range was 0.5 to 1.6, and it predicted the changes between one laboratory's films no better than assuming none. In–Zn and In–Ga–Zn oxides read 0.45 to 0.75, and no oxide of Hf or Zr could be checked. Other temperatures are nearly unchecked, and the cold values can be much lower still, as Si₃N₄'s was at 100 K.", "at_300_k_w_per_m_k": 0.643, "along_x_y_and_z_at_300_k_w_per_m_k": [0.66, 0.669, 0.599], "by_temperature_w_per_m_k": {"100 K": 0.332, "150 K": 0.451, "200 K": 0.538, "250 K": 0.599, "300 K": 0.643, "400 K": 0.696, "500 K": 0.725, "600 K": 0.742}}, "dielectric_response": {"method": "Perturbation theory in r²SCAN+rVV10 by our DFT code, on a shifted 2×2×2 mesh, with the ions' part from the harmonic modes at Γ. One soft mode can dominate that part in a cell.", "known_error": "These weren't themselves checked against measurements. In 356 oxide cells both constants were a median 2% above those of a method in VASP, whose static constant erred by about 25% against measured oxides. That one was 1.6 to 1.8 times too high for five of nine films with much La or Zr, and only 0.4 to 0.6 of the four highest measured constants, those of Nb₂O₅, SrTa₂O₆, LaLuO₃ and a bismuth borate.", "electronic_dielectric_constant": 5.12, "static_dielectric_constant": 41.1, "mean_born_charges_e": {"Bi": 4.19, "O": -2.67, "Ta": 6.07, "Zr": 5.48}}, "run_times": ["r²SCAN+rVV10 relaxation, perturbation theory with a field and Allen–Feldman sums in our DFT code (102 atoms): 707 s on 16 vCPUs (AMD EPYC)."]}